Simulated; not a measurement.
{"title": "Pt dissolved in Nb₂N", "series": ["Guests in Nb₂N, between the sites", "Guests in Nb₂N, on the N site", "Guests in Nb₂N, on the Nb site", "Pt in conducting nitrides, between the sites", "Pt in conducting nitrides, on a metal's site", "Pt in conducting nitrides, on a non-metal's site"], "method": "Plane-wave PAW DFT in our DFT code, in a neutral periodic cell of the ideal crystal, of fixed size, at 0 K, with no zero-point energy or spin–orbit coupling. The learned potential PET-OMat-S 1.0 proposed starting structures, and gives none of the values. r²SCAN relaxed them with quicker settings: a 2×2×2 k-mesh, a smearing of 0.2 eV, coarser grids, larger cores for a host's late metals, and plane waves that fade out around 390 eV. r²SCAN's energies are single points at those structures, on a 6×6×6 mesh (interpolated from a coarser one) with that cutoff at 570 eV and a search for lower electronic and magnetic states, and are extrapolated from a smearing of 0.1 eV to none. PBEsol, RPBE and optB86b-vdW gave single points on the coarse mesh, with spin only where r²SCAN has moments and with those structures stretched to each one's own lattice, and take r²SCAN's correction for the mesh.", "definitions": "A solution energy is that of putting one guest atom in the crystal, and is positive where that costs energy. The guest comes from face-centred cubic Pt. A removed host atom goes to a reservoir at either of two limits. Each is where the host meets that pure element (body-centred cubic Nb; N₂ gas) or, if that comes first, where the other element's vacancies cost nothing. Each method has its own limits, which are named as in r²SCAN. These are outer bounds, which ignore antisites, the host's other compounds and any that the guest would form. A relaxation volume is by how much the defect would swell the crystal at a fixed shape (which the bulk modulus also assumes), from the cell's pressure. The strain energy is roughly what that swelling would take off the solution energy, and hasn't been taken off. A route's highest saddle includes the making of any vacancy, and so is its activation energy in equilibrium, along its easiest direction. Routes and sites that aren't listed aren't compared, and may be lower.", "known_errors": "These solution energies haven't been checked against measurements. Interstitials' barriers in compounds haven't been checked against measurements. In compounds, activation energies were on average 51% off the measured ones, and 9 of 10 were too high. That misses our mark for the values. In tests, a final mesh 1.6 times as dense moved 9 solution energies by 0.03 eV on average (0.9% of their size, and 0.06 eV at most). Cells of twice the size moved 15 solution energies by 0.05 eV on average (1.4% of their size, and 0.19 eV at most). VASP in our DFT code's place moved 9 solution energies by 0.01 eV on average (0.3% of their size, and 0.03 eV at most).", "doubts": ["Some of these results are doubtful; see the notes after them."], "host": {"name": "Nb₂N", "structure": "ε-Fe₂N type, a hexagonal metal with half its octahedral holes filled", "space_group": "P-31m (162)", "r²SCAN lattice constants, Å": [5.304, 5.304, 4.977], "r²SCAN bulk modulus, GPa": 270, "supercell": "108 sites, at least 11.72 Å from their images", "formation energy, eV per atom": {"r²SCAN": -1.05, "PBEsol": -1.07, "RPBE": -0.81, "optB86b-vdW": -1.05}, "r²SCAN mean Bader charges, e": {"Nb": 0.89, "N": -1.78}, "r²SCAN chemical potentials, in eV from the pure elements'": {"Nb-rich": {"Nb": 0.0, "N": -3.15}, "N-rich": {"Nb": -1.58, "N": 0.0}}}, "sites": {"on the Nb site": {"solution energy, eV": {"against pure Nb": {"r²SCAN": 2.4, "PBEsol": 2.52, "RPBE": 2.26, "optB86b-vdW": 2.39}, "Nb-rich": {"r²SCAN": 2.4, "PBEsol": 2.52, "RPBE": 2.26, "optB86b-vdW": 2.39}, "N-rich": {"r²SCAN": 0.82, "PBEsol": 0.91, "RPBE": 1.04, "optB86b-vdW": 0.82}}, "agreement": "r²SCAN, PBEsol, RPBE and optB86b-vdW put its value against pure Nb from 2.26 to 2.52 eV, a spread of 11% of r²SCAN's value.", "in r²SCAN": {"guest's nearest atoms' distances, Å": {"N": [2.32, 2.55, 2.55], "Nb": [2.67, 2.77, 2.77, 2.85, 2.85]}, "guest's Bader charge, e": -0.98, "guest's Bader volume, Å³": 20.2, "guest's moment, μB": 0.0, "relaxation volume, Å³": 1.6, "those distances in the perfect crystal, Å": {"N": [2.16, 2.17, 2.17]}, "guest's distance from the site, Å": 0.51, "largest move of a host atom, Å": 0.18, "strain energy of the fixed cell, eV": 0.0, "atoms around the guest (x y z from it, Å)": "N -1.07 1.86 0.88; N -1.06 -1.42 -1.83; N 1.76 0.21 -1.83; Nb 0.82 -1.41 2.11; Nb -1.88 0.22 2.02; Nb 0.75 1.74 2.02; Nb -0.13 -2.81 -0.50; Nb 2.50 -1.29 -0.50; Nb -2.69 -1.32 -0.45; Nb 2.49 1.67 -0.45; Nb -2.73 1.72 -0.44; Nb -0.13 3.23 -0.44; Nb 0.77 -1.33 -2.92; N 1.64 -2.84 0.77"}}, "on the N site": {"solution energy, eV": {"against pure N": {"r²SCAN": 6.73, "PBEsol": 7.18, "RPBE": 6.05, "optB86b-vdW": 6.95}, "Nb-rich": {"r²SCAN": 3.58, "PBEsol": 3.97, "RPBE": 3.61, "optB86b-vdW": 3.8}, "N-rich": {"r²SCAN": 6.73, "PBEsol": 7.18, "RPBE": 6.05, "optB86b-vdW": 6.95}}, "agreement": "r²SCAN, PBEsol, RPBE and optB86b-vdW put its value against pure N from 6.05 to 7.18 eV, a spread of 17% of r²SCAN's value.", "in r²SCAN": {"guest's nearest atoms' distances, Å": {"Nb": [2.37, 2.45, 2.47, 2.54, 2.61, 2.79], "N": [2.95, 3.01]}, "guest's Bader charge, e": -1.77, "guest's Bader volume, Å³": 21.5, "guest's moment, μB": 0.0, "relaxation volume, Å³": 19.7, "those distances in the perfect crystal, Å": {"Nb": [2.17, 2.17, 2.17, 2.17, 2.17, 2.17]}, "guest's distance from the site, Å": 0.61, "largest move of a host atom, Å": 0.78, "strain energy of the fixed cell, eV": 0.23, "atoms around the guest (x y z from it, Å)": "Nb -1.80 0.65 1.40; Nb 1.68 -1.52 0.92; Nb -0.28 -1.68 -1.79; Nb -0.52 1.88 -1.63; Nb 1.53 1.80 1.10; Nb 2.32 0.28 -1.53; N -2.24 1.90 -0.30; N 0.57 -2.94 -0.26; Nb -1.24 -2.71 0.96; Nb -2.98 0.22 -1.49; N -2.19 -1.26 2.27", "each Wyckoff site's energy over the lowest, with the quicker settings, eV": [["1a", 0.04], ["2d", 0.0]]}}, "added, as an interstitial": {"solution energy, eV": {"r²SCAN": 5.5, "PBEsol": 5.71, "RPBE": 5.43, "optB86b-vdW": 5.47}, "agreement": "r²SCAN, PBEsol, RPBE and optB86b-vdW put it from 5.43 to 5.71 eV, a spread of 5% of r²SCAN's value.", "in r²SCAN": {"form": "The guest lies off the sites, 2.17 Å from the nearest.", "guest's nearest atoms' distances, Å": {"Nb": [2.45, 2.45, 2.45, 2.45, 2.45, 2.45], "N": [2.66, 2.66, 3.07, 3.07, 3.07, 3.07, 3.07, 3.07]}, "guest's Bader charge, e": -1.19, "guest's Bader volume, Å³": 17.5, "guest's moment, μB": 0.0, "relaxation volume, Å³": 18.3, "atoms around the guest (x y z from it, Å)": "Nb 0.99 -1.71 1.46; Nb -1.97 0.00 1.46; Nb -0.99 -1.71 -1.46; Nb 0.98 1.71 1.46; Nb 1.97 0.00 -1.46; Nb -0.98 1.71 -1.46; N 0.00 0.00 2.66; N 0.00 0.00 -2.66; N 0.00 -3.07 0.00; N 2.66 -1.53 0.00; N -2.66 -1.54 0.00; N 2.66 1.54 0.00; N -2.66 1.54 0.00; N 0.00 3.07 0.00", "strain energy of the fixed cell, eV": 0.19}}}, "compared": {"Nb-rich": {"lowest of these sites": {"r²SCAN": "Nb site", "PBEsol": "Nb site", "RPBE": "Nb site", "optB86b-vdW": "Nb site"}, "each route's highest saddle over the guest on its lowest site, eV": {"as an interstitial": {"r²SCAN": 4.03, "PBEsol": 4.05, "RPBE": 4.06, "optB86b-vdW": 3.9}, "by Nb vacancies": {"r²SCAN": 5.78, "PBEsol": 5.98, "RPBE": 5.34, "optB86b-vdW": 5.83}}, "lowest of these routes": {"r²SCAN": "as an interstitial", "PBEsol": "as an interstitial", "RPBE": "as an interstitial", "optB86b-vdW": "as an interstitial"}}, "N-rich": {"lowest of these sites": {"r²SCAN": "Nb site", "PBEsol": "Nb site", "RPBE": "Nb site", "optB86b-vdW": "Nb site"}, "each route's highest saddle over the guest on its lowest site, eV": {"as an interstitial": {"r²SCAN": 5.61, "PBEsol": 5.65, "RPBE": 5.27, "optB86b-vdW": 5.47}, "by Nb vacancies": {"r²SCAN": 4.2, "PBEsol": 4.37, "RPBE": 4.12, "optB86b-vdW": 4.25}}, "lowest of these routes": {"r²SCAN": "by Nb vacancies", "PBEsol": "by Nb vacancies", "RPBE": "by Nb vacancies", "optB86b-vdW": "by Nb vacancies"}}}, "notes_on_the_results": {"doubts": ["With the quicker settings r²SCAN also found a structure 1.17 eV under the lowest interstitial, in which the defect has come apart or disordered the host. It isn't counted.", "The route as an interstitial has doubts, which its own record lists."]}, "run_times": ["r²SCAN relaxation of the perfect supercell, in our DFT code (108 atoms): 61 s on 16 vCPUs (AMD EPYC).", "r²SCAN single points at the full cutoff, on the fine mesh with a search for lower electronic states, and on the coarse mesh, in our DFT code, 8 runs (108 to 109 atoms): 33 to 53 s each on one H100.", "single points in PBEsol, RPBE, optB86b-vdW, in our DFT code, 4 runs (108 to 109 atoms): 11 to 32 s each on one H100.", "relaxations of a reference crystal or molecule in each functional, in our DFT code, 8 runs (1 to 9 atoms): 7 to 118 s each on 8 vCPUs (AMD EPYC).", "a search for single sites' forms with the learned potential PET-OMat-S 1.0, which only proposes structures, 2 runs (108 atoms): 76 to 170 s each on 4 vCPUs (AMD EPYC).", "r²SCAN relaxations of one site, in our DFT code, 2 runs (108 atoms): 101 to 261 s each on 8 vCPUs (AMD EPYC).", "a search for forms and paths with the learned potential PET-OMat-S 1.0, which only proposes structures (109 atoms): 1,307 s on 8 vCPUs (Intel Xeon).", "a stretch of the search for the lowest path, which is many r²SCAN relaxations and elastic bands, in our DFT code (109 atoms): 450 s on one H100."]}